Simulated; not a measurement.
{"formula": "Rb2CaThTe4", "space_group": "P2/m", "property": "relaxed structure and formation energy", "method": {"name": "r²SCAN+rVV10", "program": "our DFT code"}, "notes": ["A learned potential took the relaxation's first steps, and DFT finished it. No distortion of lower symmetry was looked for, except any that an order of spins or orbitals brings, so the crystal may be unstable against one.", "The values with spin–orbit coupling rest on a further run, with no atom moved. All the others leave it out. In our tests on ThN and ThTe, the coupling raised the formation energy by 0.01 eV per atom in our DFT code, but by 0.06 and 0.03 in VASP.", "The hull is built from a list of measured and predicted phases of these elements, in the same method. Most of those were relaxed by a learned potential and then loosely by DFT, which in a few left the potential's cell as it was.", "In our tests the cohesive energies of Th to Cm missed by up to 1 eV per atom.", "A label such as Rb1 counts that element's sites, in the structure's order.", "The formation energy is relative to bcc Rb, fcc Ca, fcc Th and trigonal Te.", "Our list of phases has no other structure of this formula, so none was compared.", "Thorium has no stable isotope, so this crystal is radioactive.", "The gap in r²SCAN+rVV10 is typically 20 to 30% too narrow, by our tests.", "With spin–orbit coupling a gap in r²SCAN+rVV10 is usually too narrow, so it needn't be nearer the real one than the gap without."], "values": {"formation_energy_eV_per_atom": -1.577, "energy_above_hull_meV_per_atom": 0, "cohesive_energy_eV_per_atom": 4.11, "band_gap_eV": 1.69, "gap_is_direct": true, "least_direct_gap_eV": 1.69, "density_g_per_cm3": 5.1, "volume_Å3_per_atom": 38.78, "magnetic_order": "none", "formation_energy_with_spin_orbit_eV_per_atom": -1.573, "band_gap_with_spin_orbit_eV": 1.47, "least_direct_gap_with_spin_orbit_eV": 1.47, "dimensions_of_bonding": 3, "is_polar": false, "nearest_neighbours_Å": {"Th–Te": 3.11, "Ca–Te": 3.2, "Rb–Te": 3.59}, "neighbours": {"Rb1": "6 Te (4 at 3.65 and 2 at 3.68 Å) [RbTe₆ octahedron, angles 79 to 101°]", "Rb2": "6 Te (2 at 3.59 and 4 at 3.63 Å) [RbTe₆ octahedron, angles 77 to 103°]", "Ca": "6 Te (4 at 3.20 and 2 at 3.21 Å) [CaTe₆ octahedron, angles 86 to 94°]", "Th": "6 Te (2 at 3.11 and 4 at 3.17 Å) [ThTe₆ octahedron, angles 86 to 94°]", "Te1": "1 Th at 3.11 Å, 2 Ca at 3.20 Å and 3 Rb (2 at 3.63 and 1 at 3.68 Å)", "Te2": "2 Th at 3.17 Å, 1 Ca at 3.21 Å and 3 Rb (1 at 3.59 and 2 at 3.65 Å)"}, "lowest_mixture_of_other_formulas": [{"formula": "Rb2ThTe3", "space_group": "C2/m", "share_of_atoms": 0.75, "formation_energy_eV_per_atom": -1.46, "structure_is_by_analogy": true}, {"formula": "CaTe", "space_group": "Fm-3m", "share_of_atoms": 0.25, "formation_energy_eV_per_atom": -1.927, "structure_is_from": "the Materials Project"}], "energy_above_that_mixture_meV_per_atom": -1}, "structure": {"cell": {"a": 7.947, "b": 4.639, "c": 8.827, "beta": 107.58}, "sites": [["Rb", "1a", 0, 0, 0], ["Rb", "1e", 0.5, 0.5, 0], ["Ca", "1f", 0, 0.5, 0.5], ["Th", "1g", 0.5, 0, 0.5], ["Te", "2m", 0.2425, 0, 0.7045], ["Te", "2n", 0.2695, 0.5, 0.2932]], "relaxed_in": "r²SCAN+rVV10", "before_relaxation": {"source": "a calculated one from the Alexandria database", "space_group": "P2/m", "cell": {"a": 8.032, "b": 4.679, "c": 8.954, "beta": 107.45}, "sites": [["Rb", "1a", 0, 0, 0], ["Rb", "1e", 0.5, 0.5, 0], ["Ca", "1f", 0, 0.5, 0.5], ["Th", "1g", 0.5, 0, 0.5], ["Te", "2m", 0.243, 0, 0.7015], ["Te", "2n", 0.2725, 0.5, 0.2968]]}}, "notes_on_the_results": {"notes": ["Through its 6 Te, Ca shares edges with 2 Ca and 4 Th. Through its 6 Te, Th shares edges with 4 Ca and 2 Th. That count leaves out Rb.", "No moments survive from a start with parallel spins.", "The band gap is direct, at Γ."], "on_the_method": {"known_error": "On compounds with a large volume per atom in our tests, it missed measured formation enthalpies by 0.06 eV per atom and volumes by 1.7% on average. Its competing phases and elements may have used any of our builds. Put on one zero, their energies agreed within 0.13 meV per atom in nine of ten, but about one magnetic run in fifty ended in another state."}}, "run_times": {"relaxation_and_ground_state": ["The learned potential PET-MAD, first guess at the structure, which DFT may not use (8 atoms): 14 s on 4 vCPUs (AMD EPYC).", "Our DFT code, r²SCAN+rVV10 single point, 2 runs (8 atoms): 16 s (24 k-points) and 18 s (32 k-points, spin-polarised) on 4 vCPUs (Intel Xeon).", "Our DFT code, r²SCAN+rVV10 relaxation (8 atoms, 32 k-points, 6 steps): 32 s on 4 vCPUs (Intel Xeon).", "Our DFT code, r²SCAN+rVV10 relaxation (8 atoms, 140 k-points, 3 steps): 14 s on 16 vCPUs (AMD EPYC).", "Our DFT code, r²SCAN+rVV10 single point with band energies (8 atoms, 32 k-points, bands at 88 k-points): 26 s on 16 vCPUs (Intel Xeon).", "Our DFT code, r²SCAN+rVV10 single point with band energies (8 atoms, 32 k-points, bands at 12 k-points): 22 s on 4 vCPUs (Intel Xeon).", "Our DFT code, r²SCAN+rVV10+SOC single point with band energies, 2 runs (8 atoms, 24 k-points): 9 s (bands at 11 k-points) and 12 s (with a search for the band edges over many further k-points) on 16 vCPUs (AMD EPYC).", "Together these used 23 vCPU-minutes."]}}